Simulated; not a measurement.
{"formula": "LiAg2PO4", "space_group": "I-4", "property": "Bader charges", "method": {"name": "r²SCAN, with Bader's analysis of the density", "program": "our DFT code", "known_error": "In our tests on over 100 crystals, our DFT code's and VASP's mean charges of an element differed by 0.01 e in the median, and by about 0.3 e at most, in perchlorates, where our DFT code's match a calculation with all the electrons."}, "notes": ["A Bader charge is not an oxidation state: in a salt it's usually smaller, and in an alloy it also counts how the atoms share the space.", "Our own script averages the atoms' charges, and gives any maximum of the density on a bond between two like atoms of a non-metal or metalloid to those atoms.", "The remaining notes are on the crystal's structure and ground state.", "r²SCAN puts Cu's and Ag's filled d levels too high, so such a compound's gap is typically 0.8 to 1.5 eV too narrow, and can close."], "structure": {"cell": {"a": 4.894, "c": 8.171}, "sites": [["Li", "2a", 0, 0, 0], ["Ag", "2b", 0, 0, 0.5], ["Ag", "2c", 0, 0.5, 0.25], ["P", "2d", 0, 0.5, 0.75], ["O", "8g", 0.1399, 0.2832, 0.8594]], "relaxed_in": "r²SCAN", "starting_structure": "a calculated one from the Alexandria database"}, "values": {"mean_charges_e": {"Li": 0.9, "Ag": 0.66, "P": 3.85, "O": -1.52}, "mean_basin_volumes_Å3": {"Li": 2.9, "Ag": 18.6, "P": 2.8, "O": 13.8}}, "ground_state": {"method": "r²SCAN", "program": "our DFT code", "energy_above_hull_meV_per_atom": 10, "magnetic_order": "none"}, "run_times": {"this_property": ["Our DFT code, r²SCAN single point with Bader charges (8 atoms, 432 k-points): 18 s on 4 vCPUs (Intel Xeon)."]}}